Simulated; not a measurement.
{"formula": "Li2Ni3AsO8", "space_group": "R-3", "property": "phonon spectrum", "method": {"name": "harmonic phonons by finite displacements in r²SCAN+U", "program": "The DFT code for the forces and phonopy 4.13 for the interpolation, with our own scripts for the force constants and sums", "known_error": "In our tests of r²SCAN on magnetic insulators, mostly with a U, the highest optical frequency at Γ, without any longitudinal shift, was typically 1% from the measured one and at worst 35% (17 crystals), and the entropy, which lacks the spins' part, up to 22% too low (4)."}, "notes": ["The force constants are from frozen waves at 4 distinct wavevectors, on a superlattice that is at least 11 Å across.", "The LO–TO splitting is from Born charges and ε∞ found by perturbation theory with PBEsol+U, on the crystal as relaxed in PBEsol+U, with a U of 6.2 eV on Ni, so the longitudinal modes and the highest frequency are less sure than the rest.", "The optical frequencies at Γ are without the shift of the longitudinal modes.", "The sums over the modes are given whether or not the crystal survives to each temperature, and leave out anharmonicity, thermal expansion and the spins' part.", "An instability between the calculated wavevectors could be missed, as could a weak one to a uniform strain.", "The Debye temperature is that of a Debye spectrum with the same mean frequency, and can lie far from the usual one, which rests on the sound waves.", "The dispersion's lines are in the reciprocal axes of the conventional cell, and run from Γ up to the wave that doubles the primitive cell. A point with * is interpolated, which is least sure for the lowest branches, and can make a real mode imaginary. At ζ = 0 the longitudinal modes have their shift for that direction.", "Wavevectors q are in the reciprocal axes of the conventional cell.", "The remaining notes are on the crystal's structure and ground state.", "In our tests on oxides, the gap in r²SCAN with a U missed measured ones by 0.5 eV on average, and was about as often too wide as too narrow.", "r²SCAN+U can choose the wrong magnetic order, or give one to a crystal that really has none."], "caution": "The crystal's structure or ground state is in some doubt; see the notes after the results.", "values": {"has_imaginary_modes": false, "highest_frequency_cm-1": 680, "optical_frequencies_at_gamma_cm-1": [195, 195, 198, 288, 288, 290, 304, 304, 314, 338, 338, 385, 386, 412, 412, 418, 418, 432, 434, 434, 444, 444, 457, 514, 525, 525, 547, 577, 577, 588, 588, 590, 590, 610, 636, 636, 641, 672, 675], "highest_longitudinal_frequency_at_gamma_cm-1": 676, "frequencies_at_zone_boundary_cm-1": {"q = (1/2, 0, 1/2)": [93, 97, 181, 185, 190, 201, 240, 255, 290, 290, 310, 348, 363, 366, 369, 385, 388, 404, 409, 420, 426, 441, 448, 458, 460, 498, 498, 537, 552, 552, 558, 578, 579, 591, 593, 602, 610, 614, 639, 662, 678, 680], "q = (0, 0, 3/2)": [109, 109, 171, 171, 175, 225, 268, 268, 277, 304, 304, 343, 358, 358, 383, 392, 402, 402, 406, 406, 409, 447, 447, 452, 486, 505, 505, 535, 535, 542, 542, 584, 584, 586, 586, 616, 621, 621, 629, 669, 675, 675], "q = (0, 1/2, 1)": [130, 136, 166, 175, 210, 233, 237, 253, 268, 288, 323, 341, 355, 360, 378, 389, 392, 398, 405, 414, 417, 435, 437, 450, 476, 505, 529, 529, 555, 564, 573, 578, 583, 595, 596, 599, 617, 619, 623, 632, 671, 678]}, "dispersion_cm-1": {"(ζ, 0, 0)": {"ζ = 0": [0, 0, 0, 195, 196, 198, 288, 290, 290, 304, 305, 314, 338, 338, 385, 386, 412, 418, 418, 432, 433, 434, 444, 444, 452, 457, 514, 525, 525, 547, 577, 579, 588, 588, 589, 610, 618, 636, 641, 660, 672, 675], "ζ = 3/4*": [98, 130, 161, 175, 189, 211, 244, 263, 288, 304, 309, 348, 363, 364, 375, 379, 397, 398, 403, 411, 423, 436, 443, 456, 484, 501, 506, 537, 542, 552, 560, 574, 583, 585, 591, 612, 616, 622, 629, 660, 674, 676], "ζ = 3/2": [130, 136, 166, 175, 210, 233, 237, 253, 268, 288, 323, 341, 355, 360, 378, 389, 392, 398, 405, 414, 417, 435, 437, 450, 476, 505, 529, 529, 555, 564, 573, 578, 583, 595, 596, 599, 617, 619, 623, 632, 671, 678]}, "(ζ, ζ, 0)": {"ζ = 0": [0, 0, 0, 195, 196, 198, 288, 290, 290, 304, 305, 314, 338, 338, 385, 386, 412, 418, 418, 432, 433, 434, 444, 444, 452, 457, 514, 525, 525, 547, 577, 579, 588, 588, 589, 610, 618, 636, 641, 660, 672, 675], "ζ = 1/3*": [118, 157, 166, 177, 189, 213, 229, 243, 284, 305, 314, 350, 356, 366, 373, 375, 390, 401, 411, 423, 428, 433, 442, 447, 481, 488, 523, 533, 552, 556, 568, 571, 580, 595, 599, 603, 610, 616, 629, 653, 670, 679], "ζ = 1/2": [130, 136, 166, 175, 210, 233, 237, 253, 268, 288, 323, 341, 355, 360, 378, 389, 392, 398, 405, 414, 417, 435, 437, 450, 476, 505, 529, 529, 555, 564, 573, 578, 583, 595, 596, 599, 617, 619, 623, 632, 671, 678]}, "(0, 0, ζ)": {"ζ = 0": [0, 0, 0, 195, 195, 198, 288, 288, 291, 304, 304, 314, 338, 338, 385, 399, 412, 412, 418, 418, 433, 434, 434, 444, 444, 502, 514, 525, 525, 577, 577, 588, 588, 589, 589, 590, 610, 636, 636, 656, 672, 676], "ζ = 3/4*": [68, 68, 136, 186, 187, 187, 278, 278, 292, 301, 301, 344, 361, 361, 368, 387, 387, 392, 418, 418, 430, 441, 441, 474, 474, 474, 500, 530, 530, 562, 562, 585, 585, 590, 590, 604, 622, 629, 629, 662, 674, 676], "ζ = 3/2": [109, 109, 171, 171, 175, 225, 268, 268, 277, 304, 304, 343, 358, 358, 383, 392, 402, 402, 406, 406, 409, 447, 447, 452, 486, 505, 505, 535, 535, 542, 542, 584, 584, 586, 586, 616, 621, 621, 629, 669, 675, 675]}}, "density_of_states": {"bin_width_cm-1": 40, "percent_of_modes": [0, 1, 2, 3, 6, 4, 3, 7, 5, 10, 12, 6, 4, 8, 12, 10, 7]}, "mean_frequency_cm-1": 430, "mean_frequency_by_element_cm-1": {"Li": 413, "Ni": 315, "As": 303, "O": 493}, "debye_temperature_of_the_mean_frequency_K": 825, "widest_gap_cm-1": 0, "zero_point_energy_meV_per_atom": 79.9, "vibrational_free_energy_meV_per_atom": {"50 K": 80, "100 K": 79, "200 K": 75, "298 K": 64, "600 K": -2, "1000 K": -144}, "vibrational_entropy_J_per_K_mol_atoms": {"50 K": 0.4, "100 K": 2.0, "200 K": 7.5, "298 K": 13.5, "600 K": 27.8, "1000 K": 39.7}, "isochoric_heat_capacity_J_per_K_mol_atoms": {"50 K": 1.0, "100 K": 4.3, "200 K": 12.3, "298 K": 17.4, "600 K": 22.6, "1000 K": 24.1}, "isochoric_specific_heat_at_298_K_J_per_g_K": 0.62, "mean_on_site_force_constant_N_per_m": {"Li": 72, "Ni": 424, "As": 514, "O": 248}, "rms_displacement_along_one_axis_at_298_K_Å": {"Li": 0.098, "Ni": 0.058, "As": 0.056, "O": 0.069}, "rms_displacement_along_one_axis_at_0_K_Å": {"Li": 0.079, "Ni": 0.035, "As": 0.032, "O": 0.05}, "rms_displacement_by_axis_at_298_K_Å": {"Li": {"c": 0.097, "perpendicular to c": 0.098}, "Ni": {"c": 0.057, "perpendicular to c": 0.058}, "As": {"c": 0.049, "perpendicular to c": 0.059}, "O": {"c": 0.068, "perpendicular to c": 0.069}}}, "structure": {"cell": {"a": 5.736, "c": 14.099}, "sites": [["Li", "6c", 0, 0, 0.368], ["Ni", "9d", 0.5, 0, 0.5], ["As", "3a", 0, 0, 0], ["O", "6c", 0, 0, 0.23], ["O", "18f", 0.0385, 0.492, 0.7454]], "relaxed_in": "r²SCAN+U (U = 2.4 eV on Ni)", "starting_structure": "a calculated one, made by putting other elements into a structure from the Materials Project or the Crystallography Open Database and relaxing it with the learned potential PET-OMat"}, "ground_state": {"method": "r²SCAN+U", "program": "dft", "energy_above_hull_meV_per_atom": 23, "magnetic_order": "ferromagnetic", "kind_of_order_is_decided_in_this_method": false}, "notes_on_the_results": {"notes": ["The zone's boundary is listed only where a wave doubles the cell. The softest mode there has 42% of its kinetic energy on Ni, 32% on O and 25% on As, and moves the atoms mostly perpendicular to c.", "The spectrum has no gap wider than 6 cm⁻¹.", "The forces are those of its calculated ferromagnetic order at 0 K.", "The remaining notes are on the crystal's structure and ground state.", "The magnetic order is undecided, since the lowest states are too close to rank with confidence."]}, "run_times": {"this_property": ["r²SCAN+U single point, 74 runs (spin-polarised): from 14 s (14 atoms, 8×8×8 k-mesh) to 5.9 min (28 atoms, 256 k-points) on 16 vCPUs, summing to 86 min.", "PBEsol+U single point, 5 runs (14 atoms, spin-polarised): from 4 s (50 k-points, light settings) to 12 s (7×7×7 k-mesh) on 4 vCPUs (AMD EPYC), summing to 32 s.", "PBEsol+U single point (14 atoms, 400 k-points, spin-polarised): 5 s on 16 vCPUs (AMD EPYC).", "PBEsol+U search for the lowest filling of the orbitals, 2 runs (14 atoms, 16 k-points, spin-polarised, light settings): 2 s each on 4 vCPUs (AMD EPYC).", "PBEsol+U relaxation (14 atoms, 5×5×5 k-mesh, spin-polarised, 7 steps): 33 s on 16 vCPUs (Intel Xeon).", "PBEsol+U single point with band energies, 3 runs (14 atoms, 7×7×7 k-mesh, spin-polarised): from 7 s (bands at 33 k-points) to 9 s (bands at 30 k-points) on 16 vCPUs (AMD EPYC), summing to 24 s.", "PBEsol+U DFPT permittivity and Born charges with their ground state (14 atoms, 6×6×6 k-mesh, further k-points of its own for the field's response, spin-polarised): 36 s on 16 vCPUs (Intel Xeon).", "phonopy, phonon spectrum and thermal properties from given force constants (14 atoms): 8 s on 4 vCPUs (AMD EPYC).", "phonopy, phonon density of states from given force constants (14 atoms): 4 s on 4 vCPUs (AMD EPYC).", "phonopy, phonon dispersion from given force constants (14 atoms): 2 s on 4 vCPUs (AMD EPYC).", "Together these used 23 vCPU-hours."]}}